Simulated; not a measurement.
{"formula": "PbSn2GeBr8", "space_group": "P2/m", "property": "relaxed structure and formation energy", "method": {"name": "r²SCAN+rVV10", "program": "dft"}, "notes": ["A learned potential took the relaxation's first steps, and DFT finished it. No distortion of lower symmetry was looked for, except any that an order of spins or orbitals brings, so the crystal may be unstable against one.", "The values with spin–orbit coupling rest on a further run, with no atom moved. All the others leave it out. In our tests on four compounds of Pb, formation energies lay 0.12 eV per atom below measured enthalpies on average without the coupling, and 0.03 below with it.", "The hull is built from a list of measured and predicted phases of these elements, in the same method. Most of those were relaxed by a learned potential and then loosely by DFT, which in a few left the potential's cell as it was.", "Without spin–orbit coupling, which lowers free atoms of Tl, Pb, Bi and Po, the cohesive energy is too high.", "A label such as Br1 counts that element's sites, in the structure's order.", "Our list of phases has no other structure of this formula, so none was compared.", "Without spin–orbit coupling, the gap in r²SCAN+rVV10 of a compound of Pb, Bi or Po can be far wider than the real one, as it is in PbTe and Bi₂Te₃.", "With spin–orbit coupling a gap in r²SCAN+rVV10 is usually too narrow, so it needn't be nearer the real one than the gap without."], "structure": {"cell": {"a": 6.677, "b": 8.572, "c": 7.014, "beta": 90.16}, "sites": [["Pb", "1a", 0, 0, 0], ["Sn", "2l", 0.5, 0.2589, 0.5], ["Ge", "1b", 0, 0.5, 0], ["Br", "2m", 0.2503, 0, 0.6435], ["Br", "2n", 0.2328, 0.5, 0.6677], ["Br", "4o", 0.2501, 0.2672, 0.1499]], "relaxed_in": "r²SCAN+rVV10", "before_relaxation": {"source": "a calculated one from the Alexandria database", "space_group": "P2/m", "cell": {"a": 6.824, "b": 8.809, "c": 7.124, "beta": 90.17}, "sites": [["Pb", "1a", 0, 0, 0], ["Sn", "2l", 0.5, 0.2586, 0.5], ["Ge", "1b", 0, 0.5, 0], ["Br", "2m", 0.2669, 0, 0.6568], ["Br", "2n", 0.2514, 0.5, 0.6797], ["Br", "4o", 0.2327, 0.267, 0.1627]]}}, "values": {"formation_energy_eV_per_atom": -0.767, "energy_above_hull_meV_per_atom": 54, "cohesive_energy_eV_per_atom": 2.93, "band_gap_eV": 1.73, "gap_is_direct": false, "least_direct_gap_eV": 2.09, "density_g_per_cm3": 4.78, "volume_Å3_per_atom": 33.45, "magnetic_order": "none", "formation_energy_with_spin_orbit_eV_per_atom": -0.737, "band_gap_with_spin_orbit_eV": 1.5, "least_direct_gap_with_spin_orbit_eV": 1.81, "dimensions_of_bonding": 3, "is_polar": false, "nearest_neighbours_Å": {"Ge–Br": 2.8, "Sn–Br": 2.95, "Pb–Br": 3.01}, "neighbours": {"Pb": "6 Br (2 at 3.01 and 4 at 3.02 Å) [PbBr₆ octahedron, angles 81 to 99°]", "Sn": "6 Br (2 at 2.95 and 4 at 2.97 Å) [SnBr₆ octahedron, angles 83 to 93°]", "Ge": "6 Br at 2.80 Å [GeBr₆ octahedron]", "Br1": "2 Sn at 2.95 Å and 1 Pb at 3.01 Å", "Br2": "1 Ge at 2.80 Å and 2 Sn at 2.97 Å", "Br3": "1 Ge at 2.80 Å, 1 Sn at 2.97 Å and 1 Pb at 3.02 Å"}, "lowest_mixture_of_other_formulas": [{"formula": "SnBr2", "space_group": "Pnma", "share_of_atoms": 0.5, "formation_energy_eV_per_atom": -0.832, "structure_is_from": "the Materials Project"}, {"formula": "GeBr2", "space_group": "P2_1/c", "share_of_atoms": 0.25, "formation_energy_eV_per_atom": -0.563, "structure_is_from": "the Materials Project"}, {"formula": "PbBr2", "space_group": "Pnma", "share_of_atoms": 0.25, "formation_energy_eV_per_atom": -1.055, "structure_is_from": "the Materials Project"}], "energy_above_that_mixture_meV_per_atom": 54}, "notes_on_the_results": {"notes": ["Through its 6 Br, Pb shares edges with 2 Ge, and corners with 8 Sn. Through its 6 Br, Sn shares edges with 2 Sn, and corners with 4 Pb and 4 Ge. Through its 6 Br, Ge shares edges with 2 Pb, and corners with 8 Sn.", "The formation energy is relative to fcc Pb, grey Sn, diamond Ge and solid Br₂.", "No moments survive from a start with parallel spins.", "The band gap is indirect, from the zone-boundary point k = (0, 0.5, 0) to the zone-boundary point k = (0, 0, 0.5). The least direct gap lies at Γ. Here k is in the reciprocal axes of the conventional cell."], "on_the_method": {"known_error": "On compounds with a large volume per atom in our tests, it missed measured formation enthalpies by 0.06 eV per atom and volumes by 1.7% on average. Its competing phases and elements may have used any of our builds. Put on one zero, their energies agreed within 0.13 meV per atom in nine of ten, but about one magnetic run in fifty ended in another state."}}, "run_times": {"relaxation_and_ground_state": ["The learned potential PET-MAD, first guess at the structure, which DFT may not use (12 atoms): 9 s on 4 vCPUs (Intel Xeon).", "r²SCAN+rVV10 single point, 2 runs (12 atoms): 10 s (16 k-points) and 15 s (24 k-points, spin-polarised) on 4 vCPUs (Intel Xeon).", "r²SCAN+rVV10 single point (12 atoms, 96 k-points): 10 s on 16 vCPUs (Intel Xeon).", "r²SCAN+rVV10 relaxation (12 atoms, 24 k-points, 5 steps): 9 s on 16 vCPUs (Intel Xeon).", "r²SCAN+rVV10 single point with band energies, 2 runs (12 atoms, 24 k-points): 9 s (bands at 69 k-points) and 10 s (bands at 33 k-points) on 16 vCPUs (Intel Xeon).", "r²SCAN+rVV10+SOC single point with band energies, 2 runs (12 atoms, 16 k-points): 11 s (bands at 12 k-points) and 18 s (with a search for the band edges over many further k-points) on 16 vCPUs (Intel Xeon).", "Together these used 20 vCPU-minutes."]}}